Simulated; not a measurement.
{"series": "HfO2 with n La on cation sites, n Sc on cation sites and n anion vacancies, in a cell of 32 formula units, stress-free", "what_changes": "the number n", "about": "These values are gathered from the members' own records, and the series may have further members that aren't given here. A pair of members is compared in the methods that have both. The methods disagree on it if two put it in opposite orders, each by more than any stated margin, and it's otherwise too close to tell if one is within that margin. Signs are counted likewise. A percentage is null where the mean size is within the margin. Agreement between methods doesn't show that they're right.", "quantities": [{"quantity": "the monoclinic (P2₁/c) phase's energy over the polar phase's, in meV per formula unit", "methods_and_checks": ["DFT, from structures that the learned potential PET-MAD proposed. Each semilocal functional has its own relaxations, and any other method is a single point on those of r²SCAN+rVV10. The nearest checks against measurements follow, for r²SCAN+rVV10. The tetragonal phase's energy over the monoclinic's at 0 K, against the heats of that change in hot HfO2 and ZrO2: 28% too high on 2 values (mark 30%); the change is 98% off. This missed our marks. Whether the dopants with which one lab found a high remanent polarisation (Y, La, Sr, Ba, Nd, Sm and Er) favour polar over monoclinic HfO2, at 6.25%, more than those with a low one (Al, Ga, In, Mg, Co and Ni): 42 of 42 pairs go the right way. This met our marks. The order within either group wasn't tested. Which way HfO2's phases move with more Y, Sr, Ba, Mg or Ce, against experiment: 5 of 6 go the right way. This met our marks. The wrong one is Mg's."], "members": [{"member": "n = 0 (Hf32O64)", "r²SCAN+rVV10": -44.2, "r²SCAN": -61.7, "PBEsol": -60.8, "LDA": -49.6, "HSE06": -69.3, "RPA@r²SCAN": -45.1}, {"member": "n = 1 (Hf30LaScO63)", "r²SCAN+rVV10": -29.3, "r²SCAN": -46.4, "PBEsol": -45.3, "LDA": -33.4, "HSE06": -55.1}, {"member": "n = 2 (Hf28La2Sc2O62)", "r²SCAN": -38.8, "PBEsol": -39.3, "LDA": -26.4, "HSE06": -50.8}]}, {"quantity": "the tetragonal (P4₂/nmc) phase's energy over the polar phase's, in meV per formula unit", "methods_and_checks": ["DFT, from structures that the learned potential PET-MAD proposed. Each semilocal functional has its own relaxations, and any other method is a single point on those of r²SCAN+rVV10. The nearest checks against measurements follow, for r²SCAN+rVV10. The tetragonal phase's energy over the monoclinic's at 0 K, against the heats of that change in hot HfO2 and ZrO2: 28% too high on 2 values (mark 30%); the change is 98% off. This missed our marks. Whether the dopants with which one lab found a high remanent polarisation (Y, La, Sr, Ba, Nd, Sm and Er) favour polar over monoclinic HfO2, at 6.25%, more than those with a low one (Al, Ga, In, Mg, Co and Ni): 42 of 42 pairs go the right way. This met our marks. The order within either group wasn't tested. Which way HfO2's phases move with more Y, Sr, Ba, Mg or Ce, against experiment: 5 of 6 go the right way. This met our marks. The wrong one is Mg's."], "members": [{"member": "n = 0 (Hf32O64)", "r²SCAN+rVV10": 81.3, "r²SCAN": 82.7, "PBEsol": 75.3, "LDA": 68.3, "HSE06": 77.2, "RPA@r²SCAN": 74.4}, {"member": "n = 1 (Hf30LaScO63)", "note": "Its own record lists a doubt. The cell that is listed as tetragonal is so only on average. It has distorted with the cell's own period, and only 34% of the Hf and Zr that could have eight bonds keep them. An undistorted tetragonal phase would lie higher.", "r²SCAN+rVV10": 33.0, "r²SCAN": 33.4, "PBEsol": 29.0, "LDA": 24.5, "HSE06": 28.1}, {"member": "n = 2 (Hf28La2Sc2O62)", "note": "Its own record lists a doubt. The cell that is listed as tetragonal is so only on average. It has distorted with the cell's own period, and only 52% of the Hf and Zr that could have eight bonds keep them. An undistorted tetragonal phase would lie higher.", "r²SCAN": -6.9, "PBEsol": -11.9, "LDA": -19.7, "HSE06": -12.1}]}, {"quantity": "the polar phase's gap, in eV", "methods_and_checks": ["DFT, from structures that the learned potential PET-MAD proposed. Each semilocal functional has its own relaxations, and any other method is a single point on those of r²SCAN+rVV10. The gap counts a defect's level. The nearest checks against measurements follow. The HSE06 gap, against a film of Hf0.5Zr0.5O2: 6% too high on 1 value (mark 10%). This met our marks."], "members": [{"member": "n = 0 (Hf32O64)", "r²SCAN+rVV10": 4.98, "r²SCAN": 4.98, "PBEsol": 4.38, "LDA": 4.37, "HSE06": 6.14, "G₀W₀@r²SCAN": 6.47}, {"member": "n = 1 (Hf30LaScO63)", "r²SCAN+rVV10": 3.96, "r²SCAN": 4.0, "PBEsol": 3.48, "LDA": 3.46, "HSE06": 5.03}, {"member": "n = 2 (Hf28La2Sc2O62)", "r²SCAN+rVV10": 3.93, "r²SCAN": 3.98, "PBEsol": 3.48, "LDA": 3.45, "HSE06": 5.02}], "agreement": {"margin": 0.03, "all methods": {"on_each_member's_sign": {"agree": 3, "disagree": 0}, "on_each_pair's_order": {"agree": 2, "disagree": 0, "too_close_to_tell": 1}}, "r²SCAN against r²SCAN+rVV10": {"on_each_member's_sign": {"agree": 3, "disagree": 0}, "on_each_pair's_order": {"agree": 2, "disagree": 0, "too_close_to_tell": 1}, "mean_difference": 0.03, "mean_absolute_difference_as_percent_of_the_mean_size": 0.7, "mean_absolute_difference_in_changes_between_members_as_percent_of_their_mean_size": 4.8}, "PBEsol against r²SCAN+rVV10": {"on_each_member's_sign": {"agree": 3, "disagree": 0}, "on_each_pair's_order": {"agree": 2, "disagree": 0, "too_close_to_tell": 1}, "mean_difference": -0.51, "mean_absolute_difference_as_percent_of_the_mean_size": 11.9, "mean_absolute_difference_in_changes_between_members_as_percent_of_their_mean_size": 14.3}, "LDA against r²SCAN+rVV10": {"on_each_member's_sign": {"agree": 3, "disagree": 0}, "on_each_pair's_order": {"agree": 2, "disagree": 0, "too_close_to_tell": 1}, "mean_difference": -0.53, "mean_absolute_difference_as_percent_of_the_mean_size": 12.4, "mean_absolute_difference_in_changes_between_members_as_percent_of_their_mean_size": 12.4}, "HSE06 against r²SCAN+rVV10": {"on_each_member's_sign": {"agree": 3, "disagree": 0}, "on_each_pair's_order": {"agree": 2, "disagree": 0, "too_close_to_tell": 1}, "mean_difference": 1.11, "mean_absolute_difference_as_percent_of_the_mean_size": 25.8, "mean_absolute_difference_in_changes_between_members_as_percent_of_their_mean_size": 8.6}}}, {"quantity": "the barrier to uniform reversal by the tetragonal structure, in meV per formula unit", "methods_and_checks": ["DFT, from structures that the learned potential PET-MAD proposed. Each semilocal functional has its own relaxations, and any other method is a single point on those of r²SCAN+rVV10. A barrier is its top over the starting state, so it leaves out the larger climb from any lower structure on the way. Barriers have no measured values. The nearest checks against measurements follow, for r²SCAN+rVV10. The steepest slope of a uniform reversal's energy against its polarisation, on the route where it's least, against the coercive fields along c of (111) HfO2 films with Ce, Y or Zr: 7.7 times as large on 5 values (mark 50%). This missed our marks. Films switch by nuclei and moving walls."], "members": [{"member": "n = 0 (Hf32O64)", "r²SCAN+rVV10": 85.6, "r²SCAN": 84.6, "PBEsol": 79.8, "LDA": 78.9, "HSE06": 80.2, "RPA@r²SCAN": 83.9}, {"member": "n = 1 (Hf30LaScO63)", "r²SCAN+rVV10": 67.5, "r²SCAN": 63.8, "PBEsol": 61.5, "LDA": 63.4, "HSE06": 58.7}, {"member": "n = 2 (Hf28La2Sc2O62)", "r²SCAN+rVV10": 74.8, "r²SCAN": 74.5, "PBEsol": 65.0, "LDA": 62.4, "HSE06": 65.1}], "agreement": {"margin": 2.0, "all methods": {"on_each_member's_sign": {"agree": 3, "disagree": 0}, "on_each_pair's_order": {"agree": 2, "disagree": 0, "too_close_to_tell": 1}}, "r²SCAN against r²SCAN+rVV10": {"on_each_member's_sign": {"agree": 3, "disagree": 0}, "on_each_pair's_order": {"agree": 3, "disagree": 0}, "mean_difference": -1.67, "mean_absolute_difference_as_percent_of_the_mean_size": 2.2, "mean_absolute_difference_in_changes_between_members_as_percent_of_their_mean_size": 18.8}, "PBEsol against r²SCAN+rVV10": {"on_each_member's_sign": {"agree": 3, "disagree": 0}, "on_each_pair's_order": {"agree": 3, "disagree": 0}, "mean_difference": -7.2, "mean_absolute_difference_as_percent_of_the_mean_size": 9.5, "mean_absolute_difference_in_changes_between_members_as_percent_of_their_mean_size": 22.1}, "LDA against r²SCAN+rVV10": {"on_each_member's_sign": {"agree": 3, "disagree": 0}, "on_each_pair's_order": {"agree": 2, "disagree": 0, "too_close_to_tell": 1}, "mean_difference": -7.73, "mean_absolute_difference_as_percent_of_the_mean_size": 10.2, "mean_absolute_difference_in_changes_between_members_as_percent_of_their_mean_size": 45.9}, "HSE06 against r²SCAN+rVV10": {"on_each_member's_sign": {"agree": 3, "disagree": 0}, "on_each_pair's_order": {"agree": 3, "disagree": 0}, "mean_difference": -7.97, "mean_absolute_difference_as_percent_of_the_mean_size": 10.5, "mean_absolute_difference_in_changes_between_members_as_percent_of_their_mean_size": 23.8}}}, {"quantity": "the barrier to uniform reversal across the cation planes, in meV per formula unit", "methods_and_checks": ["DFT, from structures that the learned potential PET-MAD proposed. Each semilocal functional has its own relaxations, and any other method is a single point on those of r²SCAN+rVV10. A barrier is its top over the starting state, so it leaves out the larger climb from any lower structure on the way. Barriers have no measured values. The nearest checks against measurements follow, for r²SCAN+rVV10. The steepest slope of a uniform reversal's energy against its polarisation, on the route where it's least, against the coercive fields along c of (111) HfO2 films with Ce, Y or Zr: 7.7 times as large on 5 values (mark 50%). This missed our marks. Films switch by nuclei and moving walls."], "members": [{"member": "n = 0 (Hf32O64)", "r²SCAN+rVV10": 167.7, "r²SCAN": 182.0, "PBEsol": 170.5, "LDA": 166.2, "HSE06": 200.1, "RPA@r²SCAN": 180.2}, {"member": "n = 1 (Hf30LaScO63)", "r²SCAN+rVV10": 156.4, "r²SCAN": 167.6, "PBEsol": 157.6, "LDA": 155.0, "HSE06": 183.9}, {"member": "n = 2 (Hf28La2Sc2O62)", "r²SCAN+rVV10": 144.4, "r²SCAN": 153.5, "PBEsol": 145.7, "LDA": 141.7, "HSE06": 169.2}], "agreement": {"margin": 2.0, "all methods": {"on_each_member's_sign": {"agree": 3, "disagree": 0}, "on_each_pair's_order": {"agree": 3, "disagree": 0}}, "r²SCAN against r²SCAN+rVV10": {"on_each_member's_sign": {"agree": 3, "disagree": 0}, "on_each_pair's_order": {"agree": 3, "disagree": 0}, "mean_difference": 11.5, "mean_absolute_difference_as_percent_of_the_mean_size": 7.4, "mean_absolute_difference_in_changes_between_members_as_percent_of_their_mean_size": 22.3}, "PBEsol against r²SCAN+rVV10": {"on_each_member's_sign": {"agree": 3, "disagree": 0}, "on_each_pair's_order": {"agree": 3, "disagree": 0}, "mean_difference": 1.77, "mean_absolute_difference_as_percent_of_the_mean_size": 1.1, "mean_absolute_difference_in_changes_between_members_as_percent_of_their_mean_size": 6.9}, "LDA against r²SCAN+rVV10": {"on_each_member's_sign": {"agree": 3, "disagree": 0}, "on_each_pair's_order": {"agree": 3, "disagree": 0}, "mean_difference": -1.87, "mean_absolute_difference_as_percent_of_the_mean_size": 1.2, "mean_absolute_difference_in_changes_between_members_as_percent_of_their_mean_size": 5.6}, "HSE06 against r²SCAN+rVV10": {"on_each_member's_sign": {"agree": 3, "disagree": 0}, "on_each_pair's_order": {"agree": 3, "disagree": 0}, "mean_difference": 28.2, "mean_absolute_difference_as_percent_of_the_mean_size": 18.1, "mean_absolute_difference_in_changes_between_members_as_percent_of_their_mean_size": 32.6}}}, {"quantity": "the barrier on the lowest free path found, in meV per formula unit", "methods_and_checks": ["DFT, from structures that the learned potential PET-MAD proposed. Each semilocal functional has its own relaxations, and any other method is a single point on those of r²SCAN+rVV10. A barrier is its top over the starting state, so it leaves out the larger climb from any lower structure on the way. On a free path the rows of atoms needn't reverse in step, so its barrier depends on the cell's size. The main method is r²SCAN+rVV10. The other methods have only the saddle that is highest in the main one. Barriers have no measured values. The nearest checks against measurements follow, for r²SCAN+rVV10. The steepest slope of a uniform reversal's energy against its polarisation, on the route where it's least, against the coercive fields along c of (111) HfO2 films with Ce, Y or Zr: 7.7 times as large on 5 values (mark 50%). This missed our marks. Films switch by nuclei and moving walls."], "members": [{"member": "n = 0 (Hf32O64)", "r²SCAN+rVV10": 60.9, "r²SCAN": 65.4, "PBEsol": 60.0, "LDA": 59.7}, {"member": "n = 1 (Hf30LaScO63)", "r²SCAN+rVV10": 49.8, "r²SCAN": 54.5, "PBEsol": 49.1, "LDA": 47.7}, {"member": "n = 2 (Hf28La2Sc2O62)", "r²SCAN+rVV10": 39.5, "r²SCAN": 42.2, "PBEsol": 39.0, "LDA": 38.9, "HSE06": 45.6}]}, {"quantity": "the polarisation that reverses by the tetragonal structure, in μC/cm²", "methods_and_checks": ["DFT, from structures that the learned potential PET-MAD proposed. Each semilocal functional has its own relaxations, and any other method is a single point on those of r²SCAN+rVV10. The nearest checks against measurements follow, for r²SCAN+rVV10. The polarisation by the tetragonal route, against spontaneous ones inferred from Y-doped HfO2 films: 12% off on 3 values (mark 20%). This met our marks. That polarisation, against √3 times the remanent one of (111) HfO2 films with Ce, Y or Zr: 2.1 times as large on 5 values (mark 20%); the changes are 46% off; 2 of 2 go the right way. This missed our marks. A remanent value counts only the part of a film that is polar and switches."], "members": [{"member": "n = 0 (Hf32O64)", "r²SCAN+rVV10": 53.9, "r²SCAN": 52.2, "PBEsol": 54.4, "LDA": 56.9}, {"member": "n = 1 (Hf30LaScO63)", "r²SCAN+rVV10": 49.4, "r²SCAN": 47.5, "PBEsol": 49.5, "LDA": 51.8}, {"member": "n = 2 (Hf28La2Sc2O62)", "r²SCAN+rVV10": 44.7, "r²SCAN": 43.4, "PBEsol": 45.0, "LDA": 46.9}], "agreement": {"margin": 0.3, "all methods": {"on_each_member's_sign": {"agree": 3, "disagree": 0}, "on_each_pair's_order": {"agree": 3, "disagree": 0}}, "r²SCAN against r²SCAN+rVV10": {"on_each_member's_sign": {"agree": 3, "disagree": 0}, "on_each_pair's_order": {"agree": 3, "disagree": 0}, "mean_difference": -1.63, "mean_absolute_difference_as_percent_of_the_mean_size": 3.3, "mean_absolute_difference_in_changes_between_members_as_percent_of_their_mean_size": 6.5}, "PBEsol against r²SCAN+rVV10": {"on_each_member's_sign": {"agree": 3, "disagree": 0}, "on_each_pair's_order": {"agree": 3, "disagree": 0}, "mean_difference": 0.3, "mean_absolute_difference_as_percent_of_the_mean_size": 0.6, "mean_absolute_difference_in_changes_between_members_as_percent_of_their_mean_size": 4.3}, "LDA against r²SCAN+rVV10": {"on_each_member's_sign": {"agree": 3, "disagree": 0}, "on_each_pair's_order": {"agree": 3, "disagree": 0}, "mean_difference": 2.53, "mean_absolute_difference_as_percent_of_the_mean_size": 5.1, "mean_absolute_difference_in_changes_between_members_as_percent_of_their_mean_size": 8.7}}}, {"quantity": "the polarisation that reverses across the cation planes, in μC/cm²", "methods_and_checks": ["DFT, from structures that the learned potential PET-MAD proposed. Each semilocal functional has its own relaxations, and any other method is a single point on those of r²SCAN+rVV10. The nearest checks against measurements follow, for r²SCAN+rVV10. The polarisation by the tetragonal route, against spontaneous ones inferred from Y-doped HfO2 films: 12% off on 3 values (mark 20%). This met our marks. That polarisation, against √3 times the remanent one of (111) HfO2 films with Ce, Y or Zr: 2.1 times as large on 5 values (mark 20%); the changes are 46% off; 2 of 2 go the right way. This missed our marks. A remanent value counts only the part of a film that is polar and switches."], "members": [{"member": "n = 0 (Hf32O64)", "r²SCAN+rVV10": 68.2, "r²SCAN": 69.3, "PBEsol": 67.7, "LDA": 67.4}, {"member": "n = 1 (Hf30LaScO63)", "r²SCAN+rVV10": 66.3, "r²SCAN": 67.7, "PBEsol": 66.4, "LDA": 66.0}, {"member": "n = 2 (Hf28La2Sc2O62)", "r²SCAN+rVV10": 66.1, "r²SCAN": 67.1, "PBEsol": 66.3, "LDA": 66.2}], "agreement": {"margin": 0.3, "all methods": {"on_each_member's_sign": {"agree": 3, "disagree": 0}, "on_each_pair's_order": {"agree": 2, "disagree": 0, "too_close_to_tell": 1}}, "r²SCAN against r²SCAN+rVV10": {"on_each_member's_sign": {"agree": 3, "disagree": 0}, "on_each_pair's_order": {"agree": 2, "disagree": 0, "too_close_to_tell": 1}, "mean_difference": 1.17, "mean_absolute_difference_as_percent_of_the_mean_size": 1.7, "mean_absolute_difference_in_changes_between_members_as_percent_of_their_mean_size": 19.0}, "PBEsol against r²SCAN+rVV10": {"on_each_member's_sign": {"agree": 3, "disagree": 0}, "on_each_pair's_order": {"agree": 2, "disagree": 0, "too_close_to_tell": 1}, "mean_difference": -0.0667, "mean_absolute_difference_as_percent_of_the_mean_size": 0.4, "mean_absolute_difference_in_changes_between_members_as_percent_of_their_mean_size": 33.3}, "LDA against r²SCAN+rVV10": {"on_each_member's_sign": {"agree": 3, "disagree": 0}, "on_each_pair's_order": {"agree": 2, "disagree": 0, "too_close_to_tell": 1}, "mean_difference": -0.333, "mean_absolute_difference_as_percent_of_the_mean_size": 0.6, "mean_absolute_difference_in_changes_between_members_as_percent_of_their_mean_size": 42.9}}}]}